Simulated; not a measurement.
{"kind": "the pinning of a ferroelectric domain wall by a point defect", "material": "HfO₂", "phase": "the polar orthorhombic phase (Pca2₁), with its long axis a, its polar and spacer layers of oxygen stacked along b, and its polar axis c. Its non-polar parent is taken as the cubic fluorite", "condition": "on its own relaxed lattice", "wall": "180° wall on (010), with the tetragonal pattern reversed and the polar layers in register, which is locally Pbca", "domains": "B is A under the operation (a,b,−c) about a cation's site of the cubic fluorite. The tetragonal pattern is the oxygen columns' alternating shift along a.", "route": "As the wall moves, each oxygen stays within its own tetrahedron of cations. A layer at the wall can shear into the monoclinic phase, which may be lower, and isn't counted as a form of this wall.", "defect": "Zr in place of Hf, neutral", "site": "at (0, 0, 0) of the non-polar parent's cell", "method": "Plane-wave PAW DFT at 0 K, with no applied field and no zero-point energy, in our DFT code, whose builds are named with the runs below. The main method is r²SCAN+rVV10, on whose forces the structures were relaxed. The periodic cell has 168 sites and two walls, and is 35 Å long. Its vectors are held at the clean cell's, midway through a step. The defect repeats every 7.3 Å along the wall, one to 53 Å², and every energy is for that area. One wall was put at 4 places, 5.0 Å apart. At each, the defect began on its own site, wherever the switching had carried that, and its diffusion wasn't searched. Deep in a domain the defect lies 11.3 Å or more from either wall. Each time DFT relaxed it, the learned potential PET-MAD then relaxed 11 shaken copies, and DFT tried the lowest other forms that it found, and those from the wall's other places, if any. PET-MAD also relaxed up to 10 starts each time with one nearby oxygen moved by about 1 Å. DFT tried up to three low forms from those, and any like forms from the other places, short of a hop, which lowered none of the structures. A wall's stated distance leaves out any slide or lean of under a fifth of a step. At its lowest place, the host's moves and any empty site count from a clean cell whose wall lies only about there, which can shift them by 0.1 Å or more. A climbing elastic band joins each place to the next. It began on the clean wall's path, and on another too where PET-MAD found a lower one from other orders of the moving rows. The values in r²SCAN, PBEsol, LDA and HSE06 are single points on the main method's structures, stretched to each one's own lattice, which tend to agree better than separate relaxations would. Our DFT code's energies are on a shifted 2×2×1 k-mesh, at a cutoff of 540 eV (510 in HSE06). Its search for lower electronic states was on for each of those points, which were closed shells, without spin.", "numerical_checks": "For 55 cases in AlN, GaN and ZnO, a cell of 1.5 or 2 times the area, with longer columns, changed 54 bindings by 0.012 eV on average (7% of their mean size, and 0.15 eV at most, though some under 0.04 eV rose by half or more), and one by 0.22 eV, or 46% (GaN's N vacancy with a charge of +3, which took another form in the wider cell). But the barrier through the defect, less the clean wall's, fell in 46 of the 47 that have one, on average by about 100% of its mean size, and in nine enough to change its sign. For three defects in PbTiO₃, at 2.25 times the area, those two changes were 27% and 87%. For six at HfO₂'s Pbca wall, at twice the area, they were 7% and 104%, and for a charged vacancy the second changed sign. At another of HfO₂'s (010) walls three bindings fell by 8 to 38%, most for a charged vacancy that had held the wall partway through a step. So barriers, and such bindings, hold only for the cell that is named. Other walls of fluorites, and the niobates, hadn't been compared so. In 16 cases VASP's bindings on the same structures differed by 4% on average. Three times as many shaken copies changed none of 15 defects in AlN, HfO₂ and PbTiO₃ by over 1 meV, but shakes can miss a lower form altogether. Only fluorites can have had such starts, and the method says if they did. ", "series": ["The 180° wall on (010), with the tetragonal pattern reversed and the polar layers in register, which is locally Pbca, moving so that each oxygen stays within its own tetrahedron of cations, in HfO₂, on its own relaxed lattice, with a defect at (0, 0, 0) of the non-polar parent's cell, in a supercell of 168 sites, changing the defect", "The 180° wall on (010), with the tetragonal pattern reversed and the polar layers in register, which is locally Pbca, moving so that each oxygen stays within its own tetrahedron of cations, with Zr in place of a cation, neutral, at (0, 0, 0) of the non-polar parent's cell, in a supercell of 168 sites, changing the crystal"], "lab_check": "No measured wall energy, barrier or binding energy was found for HfO₂ or ZrO₂, so these values are unchecked. Of the first twelve 180° walls calculated in Hf₀.₅Zr₀.₅O₂, the main method's lowest is the one that is locally Pbca, which is the one that has been imaged (PMC8814215). That is a weak test, since earlier calculations agree. A preprint's line scans find more La at two of HfO₂'s walls than in the domains (arXiv:2603.15041), and our mark, set beforehand, was that La paired with a vacancy binds by over 0.05 eV at more than half of the walls. It does so at four of the six that were calculated, one of them by only 0.07 eV, and the other two give no binding, since the vacancy hops. That too is weak, as it tests only a sign, and our rule for telling a hop was settled after those runs.", "frame": "The wall lies in the xy plane, with the domain A above it and B below, and a step moves it upwards, so that B grows. From the non-polar parent, A's cations are shifted against its anions towards +x, and B's towards −x, and at a 90° wall both towards +z as well. A row is a line of atoms along x.", "meanings": "The binding energy is how far the lowest of the wall's places lies below the defect deep in the domain that it prefers. It's about zero or negative for a defect that repels the wall. The highest climb is the largest rise from any place to a later one as the wall passes, where steps beyond those calculated are taken to have the clean barrier.", "binding_energy_eV": {"r²SCAN+rVV10": 0.001, "r²SCAN": 0.001, "PBEsol": 0.0, "LDA": 0.001, "HSE06": 0.0}, "energy_deep_in_B_less_that_deep_in_A_eV": {"r²SCAN+rVV10": 0.0, "r²SCAN": 0.0, "PBEsol": 0.0, "LDA": 0.0, "HSE06": 0.0}, "clean_wall's_barrier_eV": {"r²SCAN+rVV10": 2.124, "r²SCAN": 2.063, "PBEsol": 1.937, "LDA": 1.975, "HSE06": 1.934}, "barrier_of_the_step_through_the_defect_upwards_and_downwards_eV": {"r²SCAN+rVV10": [2.117, 2.111], "r²SCAN": [2.046, 2.04], "PBEsol": [1.918, 1.913], "LDA": [1.975, 1.968], "HSE06": [1.913, 1.91]}, "highest_climb_to_pass_the_defect_upwards_and_downwards_eV": {"r²SCAN+rVV10": [2.126, 2.125], "r²SCAN": [2.065, 2.065], "PBEsol": [1.937, 1.937], "LDA": [1.975, 1.975], "HSE06": [1.934, 1.934]}, "agreement": "Every method puts the defect's binding energy to the wall within 0.02 of zero. The methods agree on the sign of the barrier of the step through the defect, as the mean of its two directions, less the clean wall's, and span 87% of the largest value. Every method puts the highest climb to pass the defect, in the harder direction, less the clean wall's barrier within 0.02 of zero.", "as_the_wall_passes": {"states": ["defect deep in A", "wall 8.8 Å below the defect", "top of band 1", "wall 3.7 Å below the defect", "top of band 2", "wall 1.3 Å above the defect", "top of band 3", "wall 6.3 Å above the defect", "defect deep in B"], "energies_eV": {"r²SCAN+rVV10": [0.0, 0.0, 2.11, -0.001, 2.116, 0.005, 2.094, 0.001, 0.0], "r²SCAN": [0.0, 0.0, 2.038, -0.001, 2.045, 0.005, 2.024, 0.002, 0.0], "PBEsol": [0.0, 0.0, 1.915, 0.0, 1.918, 0.005, 1.901, 0.001, 0.0], "LDA": [0.0, 0.0, 1.973, -0.001, 1.974, 0.006, 1.956, 0.001, 0.0], "HSE06": [0.0, 0.0, 1.916, 0.0, 1.914, 0.004, 1.907, 0.002, 0.0]}}, "in_r²SCAN+rVV10": {"clean_wall_energy_mJ_per_m2": -39, "single_domain": {"lattice_Å": {"a": 5.231, "b": 5.018, "c": 5.043}, "change_of_polarisation_as_the_wall_passes_by_Berry_phases_µC_per_cm2": 108.0}, "deep_in_A": {"Zr in place of Hf": {"distances_to_the_nearest_counter_ions_Å": [2.03, 2.13, 2.14, 2.15, 2.16, 2.23, 2.24, 3.25], "Bader_charge": 2.69}, "furthest_move_of_a_host_atom": "O, by 0.02 Å"}, "deep_in_B": {"Zr in place of Hf": {"distances_to_the_nearest_counter_ions_Å": [2.03, 2.13, 2.14, 2.15, 2.16, 2.23, 2.24, 3.25], "Bader_charge": 2.69}, "furthest_move_of_a_host_atom": "O, by 0.02 Å"}, "at_the_lowest_of_the_wall's_places": {"Zr in place of Hf": {"distances_to_the_nearest_counter_ions_Å": [2.04, 2.13, 2.13, 2.16, 2.17, 2.23, 2.24, 3.29], "Bader_charge": 2.69}, "furthest_move_of_a_host_atom": "O, by 0.02 Å"}}, "from_the_last_filled_level_to_the_first_empty_one_on_the_k-mesh_deep_in_A_deep_in_B_and_at_the_lowest_place_eV": {"r²SCAN+rVV10": [5.06, 5.06, 5.0], "HSE06": [6.2, 6.2, 6.14], "with_the_walls_and_no_defect": {"r²SCAN+rVV10": 5.1, "HSE06": 6.25}}, "structure_in_r²SCAN+rVV10": {"about": "The atoms within 3.9 Å of the defect at the lowest of the wall's places, in Å from it.", "atoms": ["Zr 0.000 0.000 0.000", "O 0.673 -0.834 -1.738", "O -1.269 -1.407 0.970", "O 0.661 1.788 -0.957", "O 1.262 1.069 1.385", "O -1.881 0.504 -0.955", "O 1.262 -1.559 0.971", "O -1.269 1.221 1.384", "O -1.848 -2.112 -1.720", "O 3.173 0.501 -0.954", "Hf 2.518 2.274 0.007", "Hf -2.527 2.272 0.006", "Hf 2.520 -0.341 2.337", "Hf -2.526 -0.339 2.336", "O 0.680 -0.854 3.314", "Hf -0.004 -2.615 2.338", "Hf -0.003 2.619 2.335", "O 0.651 -3.447 -0.952", "Hf -2.505 -0.350 -2.685", "Hf 2.543 -0.350 -2.686", "Hf 0.018 -2.608 -2.688", "Hf 0.017 2.628 -2.687", "Hf 2.516 -2.959 0.006", "Hf -2.525 -2.957 0.007"]}, "run_times": ["r²SCAN+rVV10 relaxation of the unit cell in our DFT code, with starts or steps proposed by the learned potential PET-MAD, and its Berry phases (12 atoms): 73 s on 8 vCPUs (AMD EPYC).", "r²SCAN+rVV10 relaxations and elastic bands of a clean wall in our DFT code, with starts or steps proposed by the learned potential PET-MAD and a rough term for long-range fields (84 atoms): 2,185 s on 16 vCPUs (AMD EPYC).", "r²SCAN+rVV10 single points in our DFT code, with a search for lower electronic states, 3 runs (84 to 168 atoms): 265 to 4,725 s each on 16 vCPUs (AMD EPYC, Intel Xeon).", "r²SCAN+rVV10 relaxations and elastic bands of the clean wall in the defect's cell, in our DFT code, with starts or steps proposed by the learned potential PET-MAD (168 atoms): 2,914 s on 16 vCPUs (AMD EPYC).", "r²SCAN+rVV10 relaxations of the defect with the wall at one place, in our DFT code, with starts or steps proposed by the learned potential PET-MAD, 6 runs (168 atoms): 225 to 517 s each on 16 vCPUs (AMD EPYC 9755, Intel Xeon, Intel Xeon 6975P-C, Intel Xeon Platinum 8259CL).", "r²SCAN+rVV10 relaxations in our DFT code, where the defect's forms at the wall's places differed, from each other's: 4 s on 16 vCPUs (AMD EPYC 9R45).", "a search by the learned potential PET-MAD for forms of the defect with one anion moved far, and r²SCAN+rVV10 relaxations in our DFT code of any low ones, 6 runs: 48 to 175 s each on 16 vCPUs (AMD EPYC, Intel Xeon, Intel Xeon 6975P-C).", "r²SCAN+rVV10 elastic bands of one step of the wall, in our DFT code, with starts or steps proposed by the learned potential PET-MAD, 3 runs (168 atoms): 3,465 to 6,728 s each on 16 vCPUs (AMD EPYC, Intel Xeon).", "r²SCAN relaxation of the unit cell in our DFT code, with starts or steps proposed by the learned potential PET-MAD, and its Berry phases (12 atoms): 61 s on 8 vCPUs (AMD EPYC).", "r²SCAN single points in our DFT code, with a search for lower electronic states, 2 runs (168 atoms): 803 to 3,240 s each on 16 vCPUs (Intel Xeon).", "PBEsol relaxation of the unit cell in our DFT code, with starts or steps proposed by the learned potential PET-MAD, and its Berry phases (12 atoms): 63 s on 8 vCPUs (AMD EPYC).", "PBEsol single points in our DFT code, with a search for lower electronic states, 2 runs (168 atoms): 190 to 361 s each on 16 vCPUs (AMD EPYC, Intel Xeon).", "LDA relaxation of the unit cell in our DFT code, with starts or steps proposed by the learned potential PET-MAD, and its Berry phases (12 atoms): 55 s on 8 vCPUs (AMD EPYC).", "LDA single points in our DFT code, with a search for lower electronic states, 2 runs (168 atoms): 209 to 357 s each on 16 vCPUs (AMD EPYC).", "HSE06 relaxation of the unit cell in our DFT code, with starts or steps proposed by the learned potential PET-MAD (12 atoms): 63 s on 8 vCPUs (AMD EPYC).", "HSE06 single points in our DFT code, with a search for lower electronic states, 2 runs (168 atoms): 111 to 199 s each on one H100."]}